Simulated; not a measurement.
{"step": "cyclo[CH2CH2CH2CH2CH2CH2CH2CH]* → cyclo[CH2CH2CH2CH2CH2CH2CHCH]* + H*", "face": "IrAl(110)", "about": "Part of a network of reactions for the thermal atomic layer deposition of IrAl on itself. The slab was cut from the crystal at rev-vdW-DF2's lattice (a = 3.006 Å), and is 6.5 Å thick, with its lowest 50% of atoms held and Al and Ir outermost. In rev-vdW-DF2 it had the lowest surface energy, by only 1 to 3%, of 8 endings of 5 low-index faces that aren't polar, each in its smallest cell, at chemical potentials midway between those of the film's equilibria with its two neighbouring solids. In rev-vdW-DF2's tests of this slab with Cl, CO and an adatom, a finer k-mesh than the energies' moved an energy of adsorption by up to 0.04 eV (2.2%), a wider cell (where the site was the same) by 0.02 eV (1.0%), and more held layers by 0.08 eV (4.1%), where the percentages are of those energies' mean size.", "method": "Plane-wave PAW DFT in our DFT code. rev-vdW-DF2 made the structures and vibrations, from starts that learned potentials proposed, and r²SCAN+rVV10, optB88-vdW and RPBE are single points on those structures. optB88-vdW is close kin to rev-vdW-DF2, so their agreement shows little, and RPBE has no dispersion, so it binds large fragments too weakly. A star marks what is adsorbed. Each fragment is alone in its cell on a clean face, where a film that grows is crowded and rough. Energies are electronic, with no zero-point energy unless they say so. The slab is Al32Ir32, with its lowest 32 atoms held, in a cell of 1.02 nm² by 25 Å, with a dipole correction. Its k-mesh is 2×2 shifted for structures and 3×3 for energies, which are extrapolated from a Gaussian smearing of 0.2 eV. Each energy had a search for lower electronic states. rev-vdW-DF2's also tested for a magnet, and the other methods have spin only where it found one. Wavenumbers are with the slab held still, so by the reduced mass the stretch of a bond to one of its atoms is too low, by up to about half where that atom is much the lighter. Reactants and products are each at their lowest found, and apart, from runs that aren't among those timed here. Atoms count as bonded within 1.22 times the sum of their covalent radii plus 0.1 Å, and hollows of different stacking aren't told apart.", "search": "The learned potential PET-MAD began 18 scans and 40 guesses with the bonds half made, and refined the lowest, which it also tried at 24 other places. Another learned potential climbed from 32 copies of the lowest tops. DFT tried 4 of the lowest paths, and a lower one may exist. Moves between sites and conformers are taken to be faster than the step. One calculator jumped between all these structures, which is the likely cause of any warning on its trajectory's energy.", "known_errors": ["Against 15 barriers of small molecules on Ru, Rh, Ir and NiAl, derived from measurements (three are those of functionals that match molecular beams, one of them RPBE), the mean absolute error was 0.41 eV (46% of the mean size) in rev-vdW-DF2, 0.50 (55%) in r²SCAN+rVV10, 0.35 (39%) in optB88-vdW and 0.16 (18%) in RPBE. On average rev-vdW-DF2 put the 7 from the gas 0.56 eV (77%) too low, the 5 splittings on the surface 0.29 eV (31%) too low and the 3 recombinations 0.28 eV (22%) too high. In rev-vdW-DF2, 29 differences between them of over 0.2 eV (0.87 on average) were 58% off, and 86% had the right sign. So rev-vdW-DF2 missed our pass mark (0.2 eV and 25%, with differences under 50% off and 85% right in sign). RPBE met it. Trends between faces are barely tested. No measured case had a halogen, a precursor or a large ligand, or was on Mo or a silicide.", "A random 162 steps were searched again on PET-MAD alone, about three times as hard and from another seed. In rev-vdW-DF2 its top was over 0.1 eV lower (about 14% of a typical barrier) in 24, and that much higher in 11. Only 10 of the lower ones were converged saddles that lead to the products, and those were at most 0.5 eV lower.", "As a test of the program alone, VASP made r²SCAN+rVV10 single points on the same structures for 1099 steps of smaller fragments without spin. Its barriers differed from our DFT code's by a mean 0.004 eV (0.6% of their mean size), and by at most 0.03."], "outcome": "The top is a saddle that was converged on DFT's forces, with a negative curvature along its mode. DFT relaxations from its two sides gave the structures before and after it. Those could stop at 0.05 eV/Å, so either may be a shelf and no true minimum.", "top_above_the_reactants_eV": {"rev-vdW-DF2": 0.55, "r²SCAN+rVV10": 0.51, "optB88-vdW": 0.64, "RPBE": 0.54, "range": "0.13 eV, 23% of their mean size (0.13 eV without RPBE)"}, "reaction_energy_eV": {"rev-vdW-DF2": -0.76, "r²SCAN+rVV10": -0.9, "optB88-vdW": -0.67, "RPBE": -0.76, "range": "0.23 eV, 30% of their mean size (0.23 eV without RPBE)", "signs": "agree"}, "rates": {"about": "By transition-state theory, at kT/h over the highest in free energy of the top and the two sides, with no tunnelling, diffusion or count of equivalent paths. Where two fragments meet, a constant is per site, and is to be multiplied by both coverages. The adsorbate's atoms vibrate harmonically on a rigid slab, with imaginary modes and those under 50 cm⁻¹ raised to that, which understates the entropy of what is loosely bound.", "°C": [200, 300, 400], "forward": {"rev-vdW-DF2_zero_point_change_to_the_top_eV": -0.1, "rev-vdW-DF2_prefactor_over_the_top_at_300_°C_per_s": "1.2e+13", "log10_rate_constant_per_s": {"rev-vdW-DF2": [8.3, 9.2, 9.8], "r²SCAN+rVV10": [8.6, 9.4, 10.0], "optB88-vdW": [7.2, 8.3, 9.1], "RPBE": [8.3, 9.2, 9.9], "range": [1.4, 1.1, 0.9], "range_without_RPBE": [1.4, 1.1, 0.9]}}, "backward": {"rev-vdW-DF2_zero_point_change_to_the_top_eV": -0.02, "rev-vdW-DF2_prefactor_over_the_top_at_300_°C_per_s": "2.9e+12", "log10_rate_constant_per_s": {"rev-vdW-DF2": [-1.3, 1.1, 2.8], "r²SCAN+rVV10": [-2.4, 0.2, 2.0], "optB88-vdW": [-1.4, 1.1, 2.8], "RPBE": [-1.2, 1.2, 2.9], "range": [1.2, 1.0, 0.9], "range_without_RPBE": [1.1, 0.9, 0.8]}}}, "in_rev-vdW-DF2": {"apart": {"cyclo[CH2CH2CH2CH2CH2CH2CH2CH]*": "C to 1 Ir", "cyclo[CH2CH2CH2CH2CH2CH2CHCH]*": "C to 1 Ir (×2)", "H*": "H to 1 Ir"}, "along_the_path": {"before": {"eV_against_the_top_on_the_structures_mesh": -0.42, "parting_C21–H23_Å": 1.15, "bonded": "C to 1 Ir"}, "top": {"eV_against_the_top_on_the_structures_mesh": 0.0, "parting_C21–H23_Å": 1.54, "bonded": "C to 1 Ir (×2); H to 1 Ir"}, "after": {"eV_against_the_top_on_the_structures_mesh": -0.59, "parting_C21–H23_Å": 2.69, "bonded": "C to 1 Ir (×2); H to 2 Ir"}}, "at_the_top": {"bonds_to_the_slab_Å": {"C1–Ir(s)": [2.18], "C21–Ir(s)": [2.44], "H23–Ir(s)": [1.64]}, "own_bonds_Å": {"C1–C3": 1.54, "C3–C6": 1.54, "C6–C9": 1.53, "C9–C12": 1.54, "C12–C15": 1.54, "C15–C18": 1.54, "C1–C21": 1.52, "C18–C21": 1.53}, "bader_charge_e": -0.15, "bader_charges_e": {"C1": -0.1, "C3": 0.04, "C6": 0.04, "C9": 0.05, "C12": 0.04, "C15": 0.04, "C18": 0.05, "C21": -0.09}, "work_function_eV": {"clean": 5.22, "with_it": 4.32}, "d_band_centre_of_the_bonded_atoms_when_clean_eV": -1.69, "largest_move_of_a_slab_atom_Å": 0.18, "wavenumbers_cm-1": "725i 34 51 60 103 164 170 188 247 288 292 350 356 434 468 492 531 626 719 770 792 807 833 887 923 943 972 984 1022 1059 1064 1090 1101 1111 1171 1179 1214 1223 1231 1269 1278 1298 1309 1318 1323 1332 1344 1352 1420 1423 1427 1432 1445 1452 2032 2877 2883 2898 2914 2918 2926 2928 2936 2943 2947 2953 2955 2965 2968", "structure_Å": "C1 0.00 0.00 2.01; H2 1.00 -0.38 2.26; C3 -0.29 1.21 2.91; H4 0.54 1.93 2.79; H5 -1.19 1.74 2.54; C6 -0.51 0.91 4.40; H7 -0.74 1.87 4.89; H8 -1.42 0.30 4.52; C9 0.65 0.26 5.16; H10 0.38 0.26 6.22; H11 1.55 0.90 5.07; C12 1.04 -1.19 4.77; H13 1.62 -1.59 5.61; H14 1.73 -1.19 3.92; C15 -0.13 -2.14 4.47; H16 -1.04 -1.82 5.00; H17 0.11 -3.14 4.88; C18 -0.44 -2.37 2.98; H19 -1.17 -3.20 2.90; H20 0.48 -2.74 2.49; C21 -0.97 -1.16 2.23; H22 -1.86 -0.77 2.75; H23 -2.17 -1.61 1.37; Ir(s) 0.21 0.54 -0.10; Ir(s) -1.41 -1.85 -0.07"}}, "run_times": ["a search for a fragment's poses with the learned potential PET-MAD (87 atoms): 407 s on 16 vCPUs (AMD EPYC).", "a search for a step's saddles with the learned potential PET-MAD (87 atoms): 1,145 s on 16 vCPUs (Intel Xeon).", "rev-vdW-DF2 search for a saddle and its ends in our DFT code, with the learned potential PET-MAD choosing the steps, 2 runs (87 atoms): 203 to 892 s each on 16 vCPUs (AMD EPYC, Intel Xeon).", "rev-vdW-DF2 relaxation of a slab in our DFT code (64 atoms): 18 s on 16 vCPUs (AMD EPYC).", "rev-vdW-DF2 single point on a slab in our DFT code, with a search for lower electronic states, 3 runs (64 to 87 atoms): 13 to 197 s each on 16 vCPUs (AMD EPYC).", "r²SCAN+rVV10 single point on a slab in our DFT code, with a search for lower electronic states, 2 runs (64 to 87 atoms): 79 to 213 s each on 16 vCPUs (AMD EPYC, Intel Xeon).", "optB88-vdW single point on a slab in our DFT code, with a search for lower electronic states, 2 runs (64 to 87 atoms): 30 to 35 s each on 16 vCPUs (AMD EPYC).", "RPBE single point on a slab in our DFT code, with a search for lower electronic states, 2 runs (64 to 87 atoms): 19 to 66 s each on 16 vCPUs (AMD EPYC, Intel Xeon).", "searches for saddles and their ends with a learned potential, and not DFT (87 atoms): 14 s on one shared H100.", "rev-vdW-DF2 force constants of an adsorbate by finite differences in our DFT code, 4 runs (87 atoms): 304 to 531 s each on 16 vCPUs (AMD EPYC, Intel Xeon)."]}